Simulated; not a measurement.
{"formula": "CrGeAsO", "space_group": "Pmc2_1", "property": "electric field gradients and quadrupole couplings", "method": {"name": "r²SCAN", "program": "dft", "known_error": "In our tests on 74 crystals, none a known magnet or with a U, 83 quadrupole couplings lay typically 10% from the measured ones, but small ones can be far off, and in four salts with nearly degenerate d orbitals Fe's Mössbauer splittings were mostly 1.6 to 3 times too large."}, "notes": ["The gradients are for atoms at rest. Vzz is the tensor's principal value of largest size. A coupling is the size of eQVzz/h, for the isotope's tabulated quadrupole moment Q (Stone, IAEA, INDC(NDS)-0833, 2021).", "The gradients are those of the magnetic state, whose order, uneven filling of the orbitals or slight distortion can give a site a gradient or an asymmetry that the structure's symmetry forbids. Where it makes a site's atoms differ, the largest is given. An NQR line leaves out the hyperfine field of that order, which would split it.", "The remaining notes are on the crystal's structure and ground state.", "r²SCAN can give a metal moments that are too large, or that the real one lacks, and can choose the wrong order."], "caution": "Some of these results are doubtful; see the notes after them.", "values": {"sites": {"Cr": {"Vzz_1e21_V_per_m2": -2.68, "asymmetry": 0.25, "isotope": "53Cr", "quadrupole_coupling_size_MHz": 9.71, "highest_NQR_line_MHz": 4.91}, "Ge": {"Vzz_1e21_V_per_m2": 6.5, "asymmetry": 0.76, "isotope": "73Ge", "quadrupole_coupling_size_MHz": 30.8, "highest_NQR_line_MHz": 4.88}, "As": {"Vzz_1e21_V_per_m2": 22.0, "asymmetry": 0.17, "Vzz_axis": "along a", "isotope": "75As", "quadrupole_coupling_size_MHz": 165, "highest_NQR_line_MHz": 82.9}, "O": {"Vzz_1e21_V_per_m2": 6.86, "asymmetry": 0.0, "isotope": "17O", "quadrupole_coupling_size_MHz": 4.25, "highest_NQR_line_MHz": 1.27}}}, "structure": {"cell": {"a": 5, "b": 5.233, "c": 5.09}, "sites": [["Cr", "2a", 0, 0.2872, 0], ["Ge", "2b", 0.5, 0.3013, 0.4148], ["As", "2a", 0, 0.2092, 0.5017], ["O", "2b", 0.5, 0.3627, 0.0495]], "relaxed_in": "r²SCAN", "starting_structure": "a calculated one from the Open Quantum Materials Database"}, "ground_state": {"method": "r²SCAN", "program": "dft", "energy_above_hull_meV_per_atom": 536, "magnetic_order": "antiferromagnetic"}, "notes_on_the_results": {"notes": ["By Löwdin's projections, As's p orbital along the axis of Vzz holds 1.05 electrons, and the two across it 1.40 each on average. These counts move charge from anions to cations, so they compare only between sites with like neighbours, and to about 0.03 electron. In our tests such counts followed large changes of a gradient, but not always those of about 10%.", "At Cr, Ge and O, a coarser mesh of k-points may change the gradient by up to a quarter, or by 0.04 × 10²¹ V/m² where it is small.", "The remaining notes are on the crystal's structure and ground state.", "The crystal's relaxation moved far from the starting structure.", "Another structure of this formula, one from OQMD in space group P4/nmm, lies 90 meV per atom below the crystal."]}, "run_times": {"this_property": ["r²SCAN single point with electric field gradients, 2 runs (16 atoms, spin-polarised): 43 s (360 k-points) and 76 s (720 k-points) on 16 vCPUs (AMD EPYC).", "r²SCAN single point (16 atoms, 360 k-points, spin-polarised): 55 s on 16 vCPUs (AMD EPYC).", "Together these used 46 vCPU-minutes."]}}